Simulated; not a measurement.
{"formula": "Ba6RhZn2", "space_group": "P2_1/c", "property": "Bader charges", "method": {"name": "r²SCAN, with Bader's analysis of the density", "program": "our DFT code", "known_error": "In our tests on over 100 crystals, our DFT code's and VASP's mean charges of an element differed by 0.01 e in the median, and by about 0.3 e at most, in perchlorates, where our DFT code's match a calculation with all the electrons."}, "notes": ["A Bader charge is not an oxidation state: in a salt it's usually smaller, and in an alloy it also counts how the atoms share the space.", "Our own script averages the atoms' charges, and gives any maximum of the density on a bond between two like atoms of a non-metal or metalloid to those atoms.", "The remaining notes are on the crystal's structure and ground state.", "r²SCAN can give a metal moments that are too large, or that the real one lacks, and can choose the wrong order."], "caution": "Some of these results are doubtful; see the notes after them.", "structure": {"cell": {"a": 7.901, "b": 8.757, "c": 14.047, "beta": 123.53}, "sites": [["Ba", "4e", 0.1159, 0.0318, 0.2431], ["Ba", "4e", 0.2288, 0.6949, 0.063], ["Ba", "4e", 0.3764, 0.1699, 0.0625], ["Rh", "2a", 0, 0, 0], ["Zn", "4e", 0.2929, 0.1081, 0.7483]], "relaxed_in": "r²SCAN", "starting_structure": "a calculated one from the Alexandria database"}, "values": {"mean_charges_e": null}, "ground_state": {"method": "r²SCAN", "program": "our DFT code", "energy_above_hull_meV_per_atom": 52, "magnetic_order": "ferromagnetic", "kind_of_order_is_decided_in_this_method": false}, "notes_on_the_results": {"notes": ["A run for this analysis departs from the ground state's: a moment differs by 0.38 μB. So one of the two isn't converged, or they are in different states. For that reason its figures, which follow, don't count as the crystal's values.", "Bader charges, in e, as each element's mean: Ba +0.84, Rh −1.82 and Zn −1.56.", "The density has maxima away from the nuclei, whose 0.10 electrons per formula unit belong to no atom.", "The atoms' regions have mean volumes, in Å³, of: Ba 42.2, Rh 39.0 and Zn 54.8."]}, "run_times": {"this_property": ["Our DFT code, r²SCAN single point with Bader charges, 2 runs (18 atoms, 120 k-points, spin-polarised): 3.0 to 8.6 min each on 16 vCPUs (AMD EPYC)."]}}